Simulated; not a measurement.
{"property": "capture of carriers at a defect's level", "host": "monoclinic HfO₂", "formula": "HfO2", "space_group": "P2_1/c", "defect": "In on a site of Hf next to Sn on a site of Hf", "symbol": "In_Hf–Sn_Hf", "level": "(0/-1)", "series": ["Capture at the levels of In_Hf–Sn_Hf in monoclinic HfO₂", "Capture at the (0/-1) level of In_Hf in monoclinic HfO₂, alone and with a neighbouring defect", "Capture at the (0/-1) level of Sn_Hf in monoclinic HfO₂, alone and with a neighbouring defect"], "method": "Every value is calculated by DFT, and not measured, in our plane-wave PAW DFT code. Each is under its method's name: the screened hybrid HSE06; DD-r²SCAN, which is r²SCAN with a share of 1/ε∞ = 0.22 of unscreened exact exchange; the middle-range hybrid HISS; or plain r²SCAN, whose gap is too narrow. The cell has 144 sites, on r²SCAN's lattice, with one mean-value k-point and smooth cutoffs centred on 510 eV (HSE06 and HISS) and 540 eV (DD-r²SCAN and r²SCAN). Each charge's start came from a search of many sites, shapes and spins in r²SCAN and HSE06, on an earlier build. HSE06 relaxed those starts. To find two states that a downhill path joins, one charge's structure is then given the other charge and relaxed. Each method relaxed both states at those spins, and followed each along the line through the minima, with closed shells kept unpolarised. Lower electronic states were searched for at both minima's structures, and not at the other points. The points take a looser SCF tolerance than the default, which moved a test's energy by under 0.2 meV. Where the carrier leaves its orbital on the defect, the difference of the two curves is extended as a straight line. Levels have Kumagai and Oba's correction (Phys. Rev. B 89, 195205), and count from that method's own band edges. The ions beyond the cell are added, as a second vibration that a point charge displaces, to the relaxation energies, Huang–Rhys factors, light, barriers and cross-sections. Cross-sections follow Alkauskas, Yan and Van de Walle (Phys. Rev. B 90, 075202), on each method's anharmonic curves. All take HSE06's electron–phonon coupling with the bands within 26 meV of the edge, uncorrected for the cell's charge, and a point charge's Sommerfeld factor at HSE06's harmonic mean mass. That analysis is by our own code. There is no spin–orbit coupling, dispersion term, vibrational entropy or narrowing of the gap by vibrations.", "lab_check": {"result": "This kind missed most of the marks that were set before it was compared with measurements. Only its levels passed. The figures are HSE06's, mostly for Si, Ge and GaN, and no gate oxide or silicon nitride was checked.", "levels": "Passed in HSE06 and DD-r²SCAN, and missed in the other two. 55 of 57 were found, and missed by 0.13 eV on average (10% of the gap), and by up to 0.67. DD-r²SCAN's missed by 0.13, HISS's by 0.18 and r²SCAN's by 0.28. Differences within a host missed by 0.14 eV, which is 90% of their mean size, though those over 0.2 eV had the right sign in 93% of pairs. The only three in oxides (Ga₂O₃ and ZnO) were all about 0.4 eV too shallow (34 to 71% of their depth). HSE06's gaps of GaN and AlN are 8% too narrow, and the other hybrids' 5 to 16% too wide. Oxides' gaps may be further off.", "relaxation_energies": "Missed. 20 were too large by 0.17 eV on average (53% of the measured mean), as an offset and not a factor, and the other hybrids' were larger still. In GaN about 0.07 eV of that comes from how the measured ones are defined. Changes within a host were good to 28%, and those over 0.1 eV had the right sign in 96% of pairs. Ten phonon energies were 37% too low, largely as they leave out the ions beyond the cell.", "light": "Missed. All 16 energies were too low, by 0.45 eV on average (17%; DD-r²SCAN's missed by 12% and HISS's by 11%) and by up to 1.3 in ZnO, though changes over 0.2 eV within a host all had the right sign. Ten widths in GaN were within 11% on average, but their order was unreliable.", "cross_sections": "Missed badly. 30 of 44 got a value. The 16 that release under three times their relaxation energy were off by a median factor of 10, and by up to 10⁵. The other 14 were off by a median factor of about 6,000, and by up to 10¹⁰ or more, nearly all too low, as were all 7 at attractive centres.", "barriers": "Missed. The cross-sections' own had a value for only 11, which missed by 0.02 eV on average, or as much as their size. Of the 16 classical barriers on the curves, 8 were under 0.1 eV, and the rest were 0.12 to 2.3 eV. So a high barrier or a small cross-section here doesn't show that the real capture is slow."}, "known_error": "A random sample, of 69 levels of 25 defects, was repeated in HSE06 in a cell about twice as large, at one k-point. In gaps over 2 eV the levels moved by 0.3% of the gap on average, the relaxation energies by 1.5% of their mean and the barriers by 5% of theirs. In narrower gaps those were 1.3%, 7% and 27%, the last mostly in a few cases. Cross-sections typically moved under twofold, but at worst by over 10⁵ (in Ge). By the later, fuller set of those repeats, about one in nine distances between the minima, and one in seven Huang–Rhys factors, moved by 10% or more. Searching 26 crossings in all coordinates changed their barriers by about 20% of their mean, and lowered 5 by over 0.1 eV. In a small cell, VASP's HSE06 repeated 172 sums of the two relaxation energies to 0.3% of their mean in the wider gaps, and to 0.5% in the narrower. In one more it ended in another electronic state, and was 55% higher. A barrier that rests on an extended curve is rough. Searching 61 defects again, with three times the random moves, found a lower state at 7 of their 183 stable charges (4%).", "definitions": "Q is the mass-weighted distance along the straight line from the higher charge's minimum (x = 0) to the lower's (x = 1). A charge's relaxation energy is its energy at the other's structure above its own minimum. Its phonon energy is from the cell's curvature along Q about that minimum, and its Huang–Rhys factor counts the phonons in its relaxation. A barrier on the curves is the least classical energy at which the two states meet, with the carrier at its band's edge. Tunnelling or a crossing off the line can make a real activation energy far lower, and a repulsive centre's field adds to it. Marcus's is (released − λ)²/4λ, for the mean relaxation energy λ, where the two are within twofold. A capture is inverted if it releases more than the final charge's relaxation energy. Light's energies are vertical ones, between the level and that band's edge. They're given where they lie in the gap and both charges keep the carrier on the defect, and don't show that it glows. A width is at half height, for a Gaussian. It takes one vibration along the line for all those in the cell, and so is narrower than they would give wherever soft and stiff ones both take part. A cross-section is for direct capture by many phonons alone, into one final structure, and is the coefficient over √(3kT/m), with the density-of-states mass. It leaves out capture through excited or hydrogen-like states, other vibrations, Auger capture and light, so a real one can be far larger. The carrier is taken to be in its band, though many oxides trap holes by themselves. A host's atom between the sites, with an empty site beside it, has sometimes just swung aside by about 1 Å, with its bonds whole. A small v is a vacancy.", "notes_with_values_in_HSE06_unless_they_name_another_method": ["In this host HSE06 traps a hole with no defect, about 0.11 eV from its band's edge. So a defect binds one only by as much as its level is deeper than that.", "Some of these results are doubtful; see the notes after them."], "band_gap_eV": {"HSE06": 5.72, "DD-r²SCAN": 6.58, "HISS": 6.58, "r²SCAN": 4.59}, "level_above_valence_band_eV": {"HSE06": 0.58, "DD-r²SCAN": 1.07, "HISS": 1.12}, "distance_between_the_minima_u½Å": {"HSE06": 3.21, "DD-r²SCAN": 3.34, "HISS": 3.45}, "longest_move_of_an_atom_Å": {"HSE06": 0.16, "DD-r²SCAN": 0.17, "HISS": 0.17}, "part_of_each_relaxation_energy_from_ions_beyond_the_cell_eV": 0.28, "states": [{"charge": 0, "net_spin_μB": 1, "structure_in_HSE06": "One In lies on a 7-fold site of Hf, with 7 O at 2.10 to 2.38 Å. One Sn lies on a 7-fold site of Hf, with 7 O at 2.02 to 2.44 Å. Those two atoms are 3.36 Å apart.", "relaxation_is_a_rough_one_from_an_extended_curve_in": "HSE06, DD-r²SCAN and HISS", "relaxation_energy_eV": {"HSE06": 1.06, "DD-r²SCAN": 1.15, "HISS": 1.37}, "phonon_energy_meV": {"HSE06": 26, "DD-r²SCAN": 27, "HISS": 28}, "Huang_Rhys_factor": {"HSE06": 33.0, "DD-r²SCAN": 35.0, "HISS": 42.0}}, {"charge": -1, "net_spin_μB": 0, "structure_in_HSE06": "One In lies on a 7-fold site of Hf, with 7 O at 2.10 to 2.39 Å. One Sn lies on a 7-fold site of Hf, with 7 O at 2.03 to 2.44 Å. Those two atoms are 3.42 Å apart.", "relaxation_energy_eV": {"HSE06": 1.27, "DD-r²SCAN": 1.36, "HISS": 1.45}, "phonon_energy_meV": {"HSE06": 29, "DD-r²SCAN": 29, "HISS": 30}, "Huang_Rhys_factor": {"HSE06": 37.0, "DD-r²SCAN": 40.0, "HISS": 43.0}}], "electron_capture": {"reaction": "In_Hf–Sn_Hf(0) + e⁻ → In_Hf–Sn_Hf(-1)", "centre": "neutral", "energy_released_eV": {"HSE06": 5.14, "DD-r²SCAN": 5.51, "HISS": 5.46}, "barrier_on_the_curves_eV": {"HSE06": "over 2.5", "DD-r²SCAN": "over 2.5", "HISS": "over 2.5"}, "Marcus's_barrier_eV": {"HSE06": "over 2.5", "DD-r²SCAN": "over 2.5", "HISS": "over 2.5"}, "emitted_light_eV": {"HSE06": 3.87, "DD-r²SCAN": 4.14, "HISS": 4.01}, "its_width_at_0_K_eV": {"HSE06": 0.54, "DD-r²SCAN": 0.55, "HISS": 0.56}, "doubts_on_the_cross_section": "In HSE06 the capture releases over three times its relaxation energy, where one vibration gives far too little, and other routes usually take over. The coupling along the line is very weak, as it is where symmetry forbids it, so other vibrations, or a band just past the edge, may carry the capture.", "direct_multiphonon_cross_section_at_300_K_cm²": {"HSE06": "under 1e-24", "DD-r²SCAN": "under 1e-24", "HISS": "under 1e-24"}, "in_HSE06": {"coupling_eV_per_u½Å": 0.0021, "coupling_taken_at": "In_Hf–Sn_Hf(0)", "Sommerfeld_factor_at_300_K": 1.0}}, "hole_capture": {"reaction": "In_Hf–Sn_Hf(-1) + h⁺ → In_Hf–Sn_Hf(0)", "centre": "attractive", "energy_released_eV": {"HSE06": 0.58, "DD-r²SCAN": 1.07, "HISS": 1.12}, "barrier_rests_on_an_extended_curve_in": "HSE06, DD-r²SCAN and HISS", "barrier_on_the_curves_eV": {"HSE06": 0.06, "DD-r²SCAN": 0.0, "HISS": 0.01}, "Marcus's_barrier_eV": {"HSE06": 0.07, "DD-r²SCAN": 0.01, "HISS": 0.02}, "absorbed_light_that_frees_the_carrier_eV": {"HSE06": 1.85, "DD-r²SCAN": 2.44, "HISS": 2.57}, "doubts_on_the_cross_section": "A value over 1.4e-14 cm² passes what s-wave scattering allows at 300 K, so it only shows that the capture is very fast.", "direct_multiphonon_cross_section_at_300_K_cm²": {"HSE06": 2e-13, "DD-r²SCAN": 2.1e-12, "HISS": 1.2e-12}, "its_range_among_the_hybrids_in_decades": 1.0, "in_HSE06": {"coupling_eV_per_u½Å": 0.059, "coupling_taken_at": "In_Hf–Sn_Hf(0)", "Sommerfeld_factor_at_300_K": 15.0, "coefficient_at_300_K_cm³_per_s": 1.4e-06, "cross_section_cm²": {"150 K": 2.2e-13, "450 K": 1.9e-13}, "its_activation_energy_near_300_K_eV": 0.0}}, "agreement_between_methods": {"the_level_lies": {"in the gap's lower half": "HSE06, DD-r²SCAN and HISS"}, "the_lower_barrier_on_the_curves_is": {"the hole's": "HSE06, DD-r²SCAN and HISS"}, "the_electron's_capture_is": {"inverted": "HSE06, DD-r²SCAN and HISS"}, "the_hole's_capture_is": {"not inverted": "HSE06, DD-r²SCAN and HISS"}, "range_of_λ_among_the_hybrids_as_percent_of_its_mean": 19}, "atoms_in_HSE06": {"orbital_that_takes_the_carrier": "By Löwdin's projections at x = 0.5 and one k-point, which can make like atoms differ, it has 60% on O10 (mostly p), 7% on O13 (mostly p) and 7% on O14 (mostly p), and 6% on the half of the atoms that is furthest from the defect.", "bonds_and_near_distances_that_change_most_Å_from_0_to_-1": ["Hf1–O10 2.225 → 2.088", "Hf2–O10 2.147 → 2.010", "Hf2–O15 2.175 → 2.278", "O10–In1 2.213 → 2.114", "Hf2–O16 2.079 → 2.178", "O5–In1 2.199 → 2.279"], "columns": "atom | place at x = 0, in Å from the defect's middle | move to x = 1, in Å | moments at x = 0 and 1, in μB | Bader charges likewise", "nearest_atoms": ["In1 | 1.32 0.13 -1.03 | 0.07 0.08 -0.04 | 0.01 0.00 | 2.05 2.05", "Sn1 | -1.32 -0.13 1.03 | 0.02 0.01 -0.01 | 0.00 0.00 | 2.63 2.62", "O1 | -3.04 0.91 0.80 | 0.01 0.00 0.00 | 0.00 0.00 | -1.35 -1.35", "O2 | -2.42 -1.65 1.83 | 0.01 0.00 -0.01 | 0.00 0.00 | -1.35 -1.35", "O3 | 3.17 -0.83 -0.81 | 0.00 -0.03 0.03 | 0.02 0.00 | -1.33 -1.34", "O4 | -0.63 1.23 2.49 | 0.00 0.00 0.00 | 0.00 0.00 | -1.38 -1.38", "O5 | 0.20 -1.32 0.18 | 0.02 0.01 -0.02 | 0.00 0.00 | -1.36 -1.36", "O6 | -2.06 -0.84 -0.82 | 0.01 0.01 -0.01 | 0.00 0.00 | -1.35 -1.36", "O7 | 0.67 -1.26 -2.52 | 0.02 0.02 -0.01 | 0.00 0.00 | -1.38 -1.38", "O8 | -0.26 1.37 -0.08 | 0.01 0.01 0.00 | 0.00 0.00 | -1.37 -1.37", "O9 | 2.17 0.97 0.81 | -0.01 -0.04 0.07 | 0.02 0.00 | -1.33 -1.35", "O10 | 2.62 1.72 -1.84 | -0.08 0.08 0.00 | 0.78 0.00 | -0.82 -1.34", "O11 | 0.25 1.34 -2.77 | -0.07 0.00 -0.02 | 0.00 0.00 | -1.39 -1.40", "O12 | -0.09 -1.27 2.80 | 0.01 0.01 -0.01 | 0.00 0.00 | -1.39 -1.39", "Hf1 | 1.77 2.46 -3.76 | 0.03 -0.05 0.07 | 0.00 0.00 | 2.77 2.77", "O13 | 2.98 0.93 -4.37 | 0.01 -0.01 -0.08 | 0.06 0.00 | -1.34 -1.36", "Hf2 | 4.39 2.90 -1.52 | -0.15 -0.07 -0.01 | 0.01 0.00 | 2.75 2.76", "O14 | 3.07 4.26 -0.79 | 0.04 0.11 -0.02 | 0.05 0.00 | -1.34 -1.36", "O15 | 5.42 3.91 0.11 | -0.02 -0.02 0.01 | 0.00 0.00 | -1.41 -1.41", "O16 | 5.87 3.98 -2.50 | -0.03 -0.02 0.00 | 0.00 0.00 | -1.40 -1.41"]}, "curves_in_HSE06": {"columns": "x | Q in u½Å | the cell's energy in eV above its own minimum, of In_Hf–Sn_Hf(0) | of In_Hf–Sn_Hf(-1). Brackets mark a point that the curve leaves out, as one charge's electrons are changing their state there or before it, and a dash one that wasn't obtained.", "points": ["-1.70 | -5.47 | 2.601 | 6.670", "-1.26 | -4.03 | 1.401 | 4.726", "-0.83 | -2.66 | 0.605 | 3.167", "-0.42 | -1.35 | 0.153 | 1.949", "0.00 | 0.00 | 0.000 | 0.988", "0.25 | 0.80 | 0.051 | 0.564", "0.50 | 1.61 | 0.190 | 0.254", "0.75 | 2.41 | (0.360) | 0.065", "1.00 | 3.21 | (0.427) | 0.000", "1.37 | 4.40 | (0.578) | 0.147", "1.74 | 5.60 | (1.020) | 0.610", "2.12 | 6.79 | (1.794) | 1.411", "2.50 | 8.02 | (2.964) | 2.612"]}, "host_crystal": {"primitive_cell_Å": ["5.1136 0.0000 -0.0068", "0.0000 5.1816 0.0000", "-0.8647 0.0000 5.2237"], "supercell_matrix": [[-1, 2, -1], [1, 2, 1], [2, -1, -1]], "nearest_image_Å": 12.4, "means_over_directions_in_r²SCAN": {"optical_permittivity": 4.55, "static_permittivity": 17.6, "mean_longitudinal_optical_phonon_meV": 83}, "masses_of_one_band_and_valley_in_HSE06": {"electron": {"density_of_states": 1.6, "harmonic_mean": 1.3}, "hole": {"density_of_states": 3.1, "harmonic_mean": 2.7}}}, "notes_on_the_results": {"notes_with_values_in_HSE06_unless_they_name_another_method": ["The search for starts, in HSE06 or r²SCAN, met a state well under its own lowest In_Hf–Sn_Hf(0), at this charge or another, in which the host had rearranged further or another defect had formed. That state wasn't taken as a start.", "In r²SCAN a carrier spread over the cell on relaxing, so there are no values."]}, "run_times": ["HSE06 relaxation and search for lower electronic states in our DFT code, 3 runs (144 atoms): 29 to 38 s each on one H100.", "HSE06 in our DFT code: both charges' relaxations, the points of both curves, and the searches for lower electronic states (144 atoms): 280 s on one H100.", "HSE06 relaxation of the perfect supercell, and band edges in the primitive cell, in our DFT code (144 atoms): 19 s on one H200.", "HSE06 electron–phonon couplings with the band edges in our DFT code (144 atoms): 128 s on one H100.", "DD-r²SCAN in our DFT code: both charges' relaxations, the points of both curves, and the searches for lower electronic states (144 atoms): 326 s on one H100.", "DD-r²SCAN relaxation of the perfect supercell, and band edges in the primitive cell, in our DFT code (144 atoms): 17 s on one H200.", "HISS in our DFT code: both charges' relaxations, the points of both curves, and the searches for lower electronic states (144 atoms): 388 s on one H100.", "HISS relaxation of the perfect supercell, and band edges in the primitive cell, in our DFT code (144 atoms): 49 s on one H200.", "r²SCAN in our DFT code: both charges' relaxations, the points of both curves, and the searches for lower electronic states (144 atoms): 1,101 s on 32 vCPUs (AMD EPYC 9755).", "r²SCAN relaxation of the perfect supercell, and band edges in the primitive cell, in our DFT code (144 atoms): 20 s on 32 vCPUs (AMD EPYC)."]}